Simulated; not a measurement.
{"formula": "Gd6WO12", "space_group": "R-3", "property": "effective masses", "method": {"name": "r²SCAN without spin–orbit coupling or phonons, as the bare bands' conductivity masses, averaged over each edge's carriers at 300 K", "program": "The DFT code and BoltzTraP2 26.3.1"}, "notes": ["A carrier's mass is the harmonic mean over directions.", "The distance to the next band is the least at one k-point, among the states within 0.1 eV of the edge.", "Spin–orbit coupling on its heavy atoms can change the masses markedly.", "The moments are held in their order, which a real crystal may have lost at 300 K. Another order, even of nearly the same energy, can halve or double a heavy mass.", "Coordinates of k are in the reciprocal axes of the conventional cell.", "The remaining notes are on the crystal's structure and ground state.", "In a wide-gap oxide of Ti, V, Nb, Ta, Mo or W, the gap in r²SCAN is typically 0 to 15% below the measured edge of absorption, by our tests.", "With spin–orbit coupling a gap in r²SCAN is usually too narrow, so it needn't be nearer the real one than the gap without.", "r²SCAN can choose the wrong magnetic order, or give one to a crystal that really has none."], "caution": "Some of these results are doubtful; see the notes after them.", "structure": {"cell": {"a": 9.896, "c": 9.472}, "sites": [["Gd", "18f", 0.0441, 0.2558, 0.6448], ["W", "3a", 0, 0, 0], ["O", "18f", 0.034, 0.2242, 0.4013], ["O", "18f", 0.0386, 0.1808, 0.8893]], "relaxed_in": "r²SCAN", "starting_structure": "a calculated one from the Materials Project"}, "values": {"electron_mass_mₑ": 9.9, "electron_masses_by_direction_mₑ": {"in the ab plane": 13, "along c": 6.5}, "electron_density_of_states_mass_mₑ": 14, "effective_density_of_conduction_states_at_300_K_per_cm3": 1.3e+21, "conduction_bottom_at": "near k = (0.03, 0.92, 0.07)", "distance_to_the_next_conduction_band_of_its_spin_eV": 0.06, "hole_mass_mₑ": 5.6, "hole_masses_by_direction_mₑ": {"in the ab plane": 4.5, "along c": 11}, "hole_density_of_states_mass_mₑ": 15, "effective_density_of_valence_states_at_300_K_per_cm3": 1.5e+21, "valence_top_at": "near k = (0.4, −0.37, 0.25)", "distance_to_the_next_valence_band_of_its_spin_eV": 0.0}, "ground_state": {"method": "r²SCAN", "program": "dft", "energy_above_hull_meV_per_atom": 0, "magnetic_order": "antiferromagnetic"}, "notes_on_the_results": {"on_the_method": {"known_error": "We have no test on magnets or on bands as narrow as its electrons' and holes', whose masses depend strongly on the functional, and whose real carriers often hop as small polarons."}}, "run_times": {"this_property": ["r²SCAN single point with band energies, 6 runs (19 atoms, 160 k-points, spin-polarised): from 67 s (bands at 2 k-points) to 5.2 min (bands at 320 k-points) on 16 vCPUs, summing to 16 min.", "BoltzTraP2, band interpolation and Boltzmann transport (19 atoms, 12 bands, 489 irreducible k-points): 6 s on 4 vCPUs (AMD EPYC).", "Together these used 4.1 vCPU-hours."]}}